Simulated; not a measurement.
{"material": "bilayer IrNiTe₄", "family": "van der Waals bilayers", "design": {"layer": "IrNiTe4"}, "joint": "bilayer IrNiTe₄", "method": "Two layers in vacuum, at 0 K, with their atoms and lattice relaxed in r²SCAN+rVV10 (PAW, 500 eV, and 700 eV for the lattice). They are also pressed up to 1.2 Å closer and relaxed again, and the lower minimum is kept. Stiffnesses are those between the layers' centres of mass, with each plane of atoms free to move as a whole, and that for shear is the mean of two directions. The parted layers keep the joint's lattice. Where a crystal has two unlike gaps that alternate, only one is calculated. Band gaps are found on a k-mesh, where any spin–orbit shift is r²SCAN's, and any shift to HSE06 is interpolated from a mesh that may be coarser. Energies and forces have no spin–orbit coupling or dipole correction. No other stacking, magnetic order or charge-density wave is sought.", "check_against_measurements": {"summary": "Against the shear modes of few-layer graphene, hBN and 18 stacks of chalcogenides, measured by Raman scattering or pump and probe, the mean shear stiffness was 38% off in a change between two of them, and it met the check's bar only without Bi₂Te₃ (Zhao et al., 2014), which had been set aside beforehand. It was too low in every case, and by 26 to 62% in the tellurides, among them MnBi₂Te₄ (Bartram et al., 2022), the only magnet or ternary, and one crystal's softer direction was threefold off (Froehlicher et al., 2017). Against breathing modes the normal stiffness was too low in 17 of 20 crystals, and most of its error is from Bi₂Te₃ and MnBi₂Te₄, whose measurements others contradict. The gap was 0.15 Å wider on average than 26 bulk crystals' (Crystallography Open Database), or 0.08 Å without the four whose outermost atoms are pnictogens. The work of separation missed its bar, and at 0.19 J/m² off in a change did no better than predicting none.", "properties": {"shear stiffness": {"bar": "met", "least_change_taken_as_resolved": "40%"}, "normal stiffness": {"bar": "missed, with an error in a change of 76% on all 20 crystals, against a bar of 28%, and 104% for predicting no change", "least_change_taken_as_resolved": "80%"}, "gap between the layers": {"bar": "missed, with an error in a change of 0.33 Å, against a bar of 0.15, and 0.64 for predicting no change", "least_change_taken_as_resolved": "0.35 Å"}}, "failed": {"work of separation": "an error in a change of 0.19 J/m², against a bar of 0.10 and 0.19 for predicting no change"}}, "start": "The layers began as they lie in a library's structure of the crystal, which a learned potential had relaxed. The library doesn't list that structure as measured. Their gap began at 2.71 Å. Once relaxed, they were pressed 0.9 Å closer and relaxed again, which led to the same energy, within 0.002 J/m².", "spins": "The spins began parallel. The cell's moment is 0.00 μB.", "k_mesh": [14, 8], "values": {"normal_stiffness_GPa_per_nm": 101.4, "breathing_mode_per_cm": 34.3, "breathing_mode_share_of_rigid_motion": 0.99, "shear_stiffness_GPa_per_nm": 27.1, "shear_modes_per_cm": [15.1, 19.8], "gap_between_outermost_nuclei_angstrom": 2.605, "nearest_atoms": "Te–Te", "nearest_distance_angstrom": 3.41, "work_of_separation_J_per_m2": 0.729, "rigid_pull_angstrom_and_J_per_m2": [[-0.357, 0.1056], [-0.177, 0.0205], [0.003, 0.0], [0.183, 0.0153], [0.363, 0.0531], [0.543, 0.1057], [0.723, 0.1662], [0.903, 0.2293], [1.083, 0.2913]], "one_layer_as_it_lies_in_the_joint": {"method": "r²SCAN+rVV10 without spin–orbit coupling", "band_gap_eV": 0}, "bilayer": {"method": "r²SCAN+rVV10 without spin–orbit coupling", "band_gap_eV": 0}}, "structure_before_relaxing": {"lattice_angstrom": [[3.98, 0.0, 0.0], [0.0, 6.7922, 0.0], [0.0, 0.0, 22.68]], "symbols": ["Ir", "Te", "Te", "Te", "Te", "Ni", "Ir", "Te", "Te", "Te", "Te", "Ni"], "positions_angstrom": [[0.0, 0.0, 8.603], [0.0, 4.464, 9.868], [1.99, 5.676, 7.222], [0.0, 2.328, 7.339], [1.99, 1.116, 9.985], [1.99, 3.396, 8.603], [0.0, 0.054, 14.077], [0.0, 4.518, 15.341], [1.99, 5.73, 12.695], [0.0, 2.382, 12.812], [1.99, 1.17, 15.458], [1.99, 3.45, 14.077]], "layer": [0, 0, 0, 0, 0, 0, 1, 1, 1, 1, 1, 1]}, "structure": {"lattice_angstrom": [[3.9088, 0.0, 0.0], [0.0, 6.6358, 0.0], [0.0, 0.0, 22.68]], "symbols": ["Ir", "Te", "Te", "Te", "Te", "Ni", "Ir", "Te", "Te", "Te", "Te", "Ni"], "positions_angstrom": [[0.0, 0.023, 8.643], [0.0, 4.367, 9.9], [1.954, 5.545, 7.235], [0.0, 2.315, 7.304], [1.954, 1.123, 10.036], [1.954, 3.343, 8.628], [0.0, 0.029, 14.034], [0.0, 4.373, 15.373], [1.954, 5.566, 12.641], [0.0, 2.321, 12.777], [1.954, 1.144, 15.442], [1.954, 3.345, 14.049]], "layer": [0, 0, 0, 0, 0, 0, 1, 1, 1, 1, 1, 1]}, "run_times": ["r²SCAN+rVV10 relaxation of the lattice in the DFT code, 2 runs (12 atoms): 227 to 633 s each on 16 vCPUs (AMD EPYC).", "r²SCAN+rVV10 relaxation, 3 runs (6 to 12 atoms): 32 to 177 s each on 16 vCPUs (AMD EPYC).", "r²SCAN+rVV10 single points, 29 runs (12 atoms): 45 to 199 s each on 16 vCPUs (AMD EPYC, Intel Xeon).", "r²SCAN+rVV10 band edges, 2 runs (6 to 12 atoms): 38 to 68 s each on 16 vCPUs (AMD EPYC)."]}